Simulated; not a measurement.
{"formula": "V4Mo3Pt", "space_group": "P4/mmm", "property": "plasma frequency and Fermi velocity", "method": {"name": "r²SCAN", "program": "The DFT code and BoltzTraP2 26.3.1", "known_error": "In our tests on 28 metals, its plasma frequencies missed the measured ones by 13% in the median and were mostly too high, most of all in the magnets Fe and FeSn, at 1.7 and 2.6 times the measured."}, "notes": ["BoltzTraP2 interpolated the bands from 2783 irreducible k-points. The sums over the Fermi surface are at 300 K, without spin–orbit coupling. The plasma frequency is Drude's, unscreened. All electrons are taken to have one mean free path λ, which isn't calculated. Correlations that make electrons heavier are left out."], "structure": {"cell": {"a": 4.315, "c": 6.112}, "sites": [["V", "4i", 0, 0.5, 0.2423], ["Mo", "1a", 0, 0, 0], ["Mo", "1b", 0, 0, 0.5], ["Mo", "1c", 0.5, 0.5, 0], ["Pt", "1d", 0.5, 0.5, 0.5]], "relaxed_in": "r²SCAN", "starting_structure": "a calculated one from the Alexandria database"}, "values": {"plasma_frequency_eV": 3.49, "rms_fermi_velocity_1e5_m_per_s": 3.18, "resistivity_times_mean_free_path_1e-16_ohm_m2": 14.0, "lowest_plasma_frequency_eV": 3.41, "highest_plasma_frequency_eV": 3.65, "resistivity_times_mean_free_path_along_best_axis_1e-16_ohm_m2": 12.1, "resistivity_times_mean_free_path_along_worst_axis_1e-16_ohm_m2": 15.2}, "ground_state": {"method": "r²SCAN", "program": "dft", "energy_above_hull_meV_per_atom": 33, "magnetic_order": "none"}, "notes_on_the_results": {"notes": ["The plasma frequency is 3.41 eV in the ab plane and 3.65 along c, with a root mean square of 3.49. On their own k-mesh, these sums have 0.66 states per eV and atom at the Fermi level.", "The resistivity times λ is 15.2 × 10⁻¹⁶ Ω m² in the ab plane and 12.1 along c, with a harmonic mean of 14.0."]}, "run_times": {"this_property": ["r²SCAN single point with band energies, 2 runs (8 atoms, 392 k-points): 13 s (bands at 75 k-points) and 15 s (bands at 180 k-points) on 4 vCPUs (AMD EPYC).", "r²SCAN single point with band energies, 8 runs (8 atoms, 392 k-points): from 9 s (bands at 320 k-points) to 20 s (bands at 1,391 k-points) on 16 vCPUs (AMD EPYC), summing to 97 s.", "BoltzTraP2, band interpolation and Boltzmann transport, 5 runs (8 atoms, 8 bands): from 4 s (75 irreducible k-points) to 61 s (2,783 irreducible k-points) on 4 vCPUs (Intel Xeon), summing to 88 s.", "Together these used 34 vCPU-minutes."]}}